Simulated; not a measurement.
{"formula": "KBe2CrF8", "space_group": "R-3", "property": "magnetocrystalline anisotropy and orbital moments", "method": {"name": "r²SCAN with spin–orbit coupling, in the projected form, by second variation", "program": "dft", "known_error": "On insulators with first-row d³ or high-spin d⁵ ions in our tests, it missed the measured anisotropy by up to 0.35 meV per magnetic atom. On eight of those in the DFT code, second variation missed by up to 0.13 meV, which was half of that crystal's measured value, and gave the wrong sign for one with a tiny anisotropy. r²SCAN has no unique form for spins that can tilt. On 60 random magnets with small cells, in the DFT code but with older PAW data and coarser k-meshes, the spin–orbit part in its multicollinear form, which we trust less, differed from the projected form's by a median of 21%, and had the other sign for 6. In the projected form, second variation came within 10% of self-consistent runs for 56 of the 58 of those that had both."}, "notes": ["These values belong to the calculated collinear order, which may well not be the real one, and another order would have others.", "The anisotropy is for 0 K, and includes the dipolar energy. We haven't tested the orbital moments against measurements.", "The remaining notes are on the crystal's structure and ground state.", "In our tests on five chlorides and bromides, the gap in r²SCAN with a U was up to 1.5 eV too narrow. We have tested no fluoride, whose gap may be several eV too narrow.", "r²SCAN+U can choose the wrong magnetic order, or give one to a crystal that really has none."], "caution": "Some of these results are doubtful; see the notes after them.", "structure": {"cell": {"a": 4.725, "c": 23.387}, "sites": [["K", "3a", 0, 0, 0], ["Be", "6c", 0, 0, 0.2398], ["Cr", "3b", 0, 0, 0.5], ["F", "6c", 0, 0, 0.303], ["F", "18f", 0.0098, 0.3716, 0.8819]], "relaxed_in": "r²SCAN+U (U = 1 eV on Cr)", "starting_structure": "a calculated one from the Alexandria database"}, "values": {"anisotropy_constant_MJ_per_m3": -0.037, "anisotropy_energy_meV_per_magnetic_atom": -0.035, "easy_plane_at_right_angles_to": "c", "direction_is_clear_of_the_known_error": false, "spin_magnetisation_T": 0.23, "orbital_moments_μB": {"spins along c": {"Cr": -0.025}, "spins along a": {"Cr": -0.026}}}, "ground_state": {"method": "r²SCAN+U", "program": "dft", "energy_above_hull_meV_per_atom": 11, "magnetic_order": "ferromagnetic", "kind_of_order_is_decided_in_this_method": false}, "notes_on_the_results": {"notes": ["Spin–orbit coupling is added to the collinear state by second variation. In r²SCAN the spin moments within atomic spheres are Cr 2.41 μB. This calculation leaves out the U, so its moments and gap differ from the ground state's. Without spin–orbit coupling, and on a rough k-mesh, the gap is about 3.8 eV.", "The spins come out lying in the plane at right angles to c. Along c they cost 0.0350 meV per magnetic atom more, so K = −0.0372 MJ/m³. K is less than semilocal functionals usually miss by in an insulator, so which direction is easier isn't settled.", "In meV per magnetic atom, the energy along a less that along c is made of −0.0178 from spin–orbit coupling in second variation and −0.0171 from the dipolar fields between the atoms (without a sample's shape). Half the change in each element's spin–orbit energy is K +0.0000, Be +0.0000, Cr −0.0187, F +0.0008. That splits what two elements cause together equally between them, and would add up to the first part if second order were exact.", "Orbital moments are means over a site's atoms, projected on orthogonalised (Löwdin) atomic orbitals, in second variation, and positive where parallel to the atom's spin.", "The anisotropy field 2|K|/M would be 0.40 T, but no field, magnetic hardness or energy product is given as a value, since K's sign isn't settled.", "The dipolar part is summed over the spin density of the run without spin–orbit coupling. It leaves out each atom's field on itself, taking an atom to be all the points that lie nearest to it. With touching spheres as the atoms, it would be −0.0193 meV per magnetic atom, in place of −0.0171.", "In its projected form, r²SCAN sees the spin density only along the direction that is being tested, so a tilt of the spins away from that direction has no exchange field.", "The finest k-mesh has 512 points, with a smearing of 0.05 eV. The directions are compared by their free energies at that smearing. The PAW data and the cutoff, of 627 eV, are the defaults of the DFT code.", "The remaining notes are on the crystal's structure and ground state.", "The magnetic order is undecided, since the lowest states are too close to rank with confidence."]}, "run_times": {"this_property": ["r²SCAN single point (12 atoms, 64 k-points, spin-polarised): 13 s on 4 vCPUs (Intel Xeon).", "NumPy and SciPy, dipolar sum over the spin density: 10 s on 4 vCPUs (Intel Xeon).", "r²SCAN single point with force-theorem magnetic anisotropy, continued from the converged state, 2 runs (12 atoms, 64 k-points, spin-polarised): 28 s and 83 s (512-point k-mesh for the non-self-consistent bands) on 4 vCPUs (Intel Xeon).", "Together these used 8.9 vCPU-minutes."]}}